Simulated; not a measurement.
{"defect": "a vacancy of O", "place": "8.2 Å from the electrode's outer plane at interface 1, in the amorphous Al₂O₃", "stack": "amorphous Al₂O₃ between Mo(110) electrodes with 6.2 more O per nm²", "series": ["A vacancy of O, in a stack of amorphous Al₂O₃ between Mo(110) electrodes with 6.2 more O per nm², by its depth"], "model": "The clean cell has 259 atoms and an area of 112 Å², with sides of 10.3 and 10.9 Å. It repeats the electrode and the oxide with no vacuum, so it's a shorted capacitor with two interfaces, whose outer planes of metal are 19.3 Å apart. The electrode is 5 atomic planes of bcc Mo(110). It has r²SCAN's lattice. The oxide has 7 O atoms beyond its formula for each interface. So thin a glass lies partly in layers along the electrodes. The learned potential PET-MAD melted the oxide and cooled it over 19 ps to its bulk's density, with springs that kept the electrode whole and the layers from mixing. r²SCAN took one of 3 such stacks, in which less space charge was frozen than in the lowest, tried 14 local disturbances on it (none of the last round lowered it by over 0.06 eV), and relaxed its atoms and period. It is one model, and a real interface has many structures. A barrier comes from a straight line through the oxide's inner potentials, extended towards the metal, though in a glass they can bend. ", "method": "Plane-wave PAW DFT, with waves that fade out about a cutoff of 510 eV and end at 561, a shifted 2×2×1 k-mesh and 0.2 eV of Gaussian smearing, extrapolated to none. The meta-GGA r²SCAN and the screened hybrid HSE06 each relaxed all the atoms, and the meta-GGA LAK is a single point on r²SCAN's structures. Each functional's last run had a search for lower electronic states, and a free spin unless a note says otherwise. A hybrid gives the oxide the widest gap of these, and is the least suited to the metal. The learned potential PET-MAD relaxed 14 starts at this site. r²SCAN relaxed 3 of the resulting forms and the unrelaxed site, and then the lowest with its ions moved as for a higher and a lower charge. HSE06 began from r²SCAN's lowest, from any near rival of another charge, from the unrelaxed site, and with those moves if a level lay near the Fermi level. Before r²SCAN's lowest form was chosen, another learned potential relaxed 64 distortions of the best so far, which gave no new form to try. The lattice is the clean stack's. Every formation energy includes r²SCAN's step to a 4×4×1 mesh, which is +0.00 eV. The oxide's band edges are its bulk's in the same functional, lined up by the potential at its inner atoms. A glass's lie in the tails of its bands. The cell is neutral, so any charge on the defect comes from the electrodes, whose Fermi level sets it. Every value is for this cell's 8.9 × 10¹³ defects per cm², with no correction to a lone defect. Inside the oxide that density favours smaller charges, lowers a positive defect's levels and raises a negative one's. No value has vibrations or temperature.", "known_errors": "Against 10 measured barriers for electrons, in stacks with stoichiometric interfaces, HSE06 was 1.34 eV off on average (42% of their size), mostly too low. That failed our check, as it did no better between like cases than predicting no change. Against 8 measured barriers for electrons, in stacks with oxidised interfaces, HSE06 was 0.80 eV off on average (25% of their size), mostly too low. That failed our check, as it did no better between like cases than predicting no change. A defect's shift of the barrier had the measured sign in 9 of 9 cases in HSE06, as a median over sites, though 7 of those medians were under 0.1 eV. No formation energy or size of a shift was checked. Where this model's barriers differ from a real gate's, a defect inside the oxide can take another charge there, and its energy differs by about its charge times that. In r²SCAN, doubling the cell's area (at one k-point) lowered the formation energies of charged defects inside the oxide by 0.07 to 0.21 eV in HfO₂ (four cases, averaging 3.5% of their mean size) and by 0.4 to 0.5 eV in SiO₂ (three, 23%). It moved two in amorphous Al₂O₃ by −0.1 and +0.7 eV, the second of which had rebuilt the small cell's glass, and two at an interface by up to 0.06 eV. A harder search, from other random starts, agreed within 0.02 eV in 22 of 23 sampled cases, and lowered one O vacancy in a glass by 1.4 eV (23%). Both used only PET-MAD. Further starts from another learned potential lowered 5 of 50 cases by over 0.1 eV, by a median of 0.4 eV (19%) and up to 4.8, and the method says whether this case had those. No search annealed, so a lower form can still be missed, above all in a glass.", "notes": ["It's only metastable here: a relaxation in which the vacancy hopped or its surroundings rebonded gave a lower formation energy, of about 5.87 eV in r²SCAN."], "conventions": "A formation energy exchanges atoms with O₂ molecules. Edges and peaks count from the Fermi level, and the near atoms' places from the defect, with z rising through the oxide from interface 1 to 2. The barrier runs from the Fermi level to the oxide's conduction edge, and HSE06's is for its own relaxed stack. The bands' shift fades towards a far electrode because the two are shorted. A peak is one in the density of Kohn–Sham states on the oxide's atoms near the defect, between −5 and +2.8 eV, and isn't a charge transition level. An orbital of both spins that lay wholly on those atoms would count as two states. The defect's charge state counts from the clean site, and is inferred from the count of electrons, the spin and the electrode's gain of Bader electrons, where those agree. Other charge states are given if they were found within 0.7 eV in r²SCAN, or 0.35 in HSE06. The electrode's gain is a tenth to four fifths of the charge, since the oxide's polarisation offsets part of it, and its outer layer can take part. The energy of moving this site's O atom elsewhere is the vacancy's formation energy plus that of the O in its new place, in a separate cell with r²SCAN's structure, so the two don't interact. A negative scavenging energy means that the electrode's interior would take it. An O that is added at the interface often takes another's site and pushes that one along it or into the oxide, so its energy depends on this model's structure.", "the_site_in_the_clean_stack_in_r²SCAN": [{"atom": "O139", "bonds_angstrom": ["Al 1.77", "Al 1.78", "Al 1.89"], "bader_charge": -1.73}], "formation_energy_eV": {"HSE06": 6.62, "LAK": 6.82, "r²SCAN": 6.88}, "inferred_charge_state": {"HSE06": "0", "LAK": "0", "r²SCAN": "0"}, "scavenging_energies_eV": {"between the electrode's inner atoms": {"HSE06": 5.93, "LAK": 5.8, "r²SCAN": 5.75}}, "moving_its_O_to_the_nearer_interface_eV": {"HSE06": 2.14, "LAK": 2.17, "r²SCAN": 2.11}, "electron_barrier_of_the_clean_interface_eV": {"HSE06": 1.69, "LAK": 1.5, "r²SCAN": 1.46}, "agreement_of_the_functionals": {"formation_energy": "the same sign in all, with a spread of 0.26 eV, or 4% of its mean size"}, "relaxed_structure": {"HSE06": {"bonds_angstrom": {"Al132": {"O137": 1.79, "O196": 1.82, "O117": 1.84}, "Al199": {"O180": 1.79, "O164": 1.89, "O240": 1.89, "O155": 1.92}, "Al204": {"O219": 1.91, "O149": 1.91, "O151": 1.91, "O141": 1.93, "O155": 1.97}}, "distances_across_the_vacancy_angstrom": {"Al199–Al204": {"now": 2.86, "clean": 2.86}, "Al132–Al199": {"now": 2.87, "clean": 3.19}, "Al132–Al204": {"now": 3.29, "clean": 3.32}}, "largest_move_of_a_host_atom_angstrom": {"within 5 Å": 0.18, "beyond": 0.05}, "near_atoms_angstrom": {"Al132": [0.52, -1.35, 0.71], "Al199": [0.94, 1.36, -0.16], "Al204": [-1.54, 0.39, -1.17], "O155": [-0.63, 2.12, -0.95], "O151": [-1.47, -1.5, -1.47], "O137": [-0.96, -2.02, 1.47], "O219": [-2.67, 0.27, 0.36], "Al119": [-1.98, -0.61, 1.75], "O117": [1.41, -0.76, 2.2], "O149": [-0.59, 0.21, -2.81], "O164": [2.67, 1.0, 0.52], "O208": [-1.03, 0.27, 2.87], "O180": [1.81, 1.86, -1.64], "O196": [1.14, -2.86, -0.1], "O240": [0.97, 3.05, 0.68], "Al123": [2.34, 0.84, 2.24], "Al241": [-0.43, -1.57, -3.01], "O141": [-2.8, 1.36, -2.27]}}, "r²SCAN": {"bonds_angstrom": {"Al132": {"O137": 1.79, "O196": 1.82, "O117": 1.84}, "Al199": {"O180": 1.8, "O164": 1.89, "O240": 1.9, "O155": 1.92}, "Al204": {"O219": 1.9, "O149": 1.91, "O151": 1.91, "O141": 1.92, "O155": 1.97}}, "distances_across_the_vacancy_angstrom": {"Al199–Al204": {"now": 2.84, "clean": 2.85}, "Al132–Al199": {"now": 2.86, "clean": 3.19}, "Al132–Al204": {"now": 3.27, "clean": 3.32}}, "largest_move_of_a_host_atom_angstrom": {"within 5 Å": 0.19, "beyond": 0.06}}}, "electrons": {"HSE06": {"oxide_edges_nearest_the_defect_in_the_clean_stack_eV": {"valence": -3.79, "conduction": 1.65}, "those_edges_as_the_layer_of_defects_shifts_them_eV": {"valence": -3.78, "conduction": 1.65}, "peaks_that_it_adds_in_that_gap": [{"eV": -1.65, "state": "filled", "states_on_the_near_atoms": 1.9, "mostly_on": ["Al132", "Al199"]}], "bader_electrons_gained_by_the_electrode": -0.01, "bader_charges": {"Al132": 1.73, "Al199": 1.92, "Al204": 2.54}, "their_changes_from_the_clean_stack": {"Al132": -0.83, "Al199": -0.65, "Al204": -0.05}, "spin_on_the_near_atoms_muB": 0.0, "shift_of_the_oxide's_bands_eV_by_distance_from_that_interface": {"4 Å": -0.02, "7 Å": -0.01, "10 Å": 0.01, "13 Å": 0.02, "16 Å": 0.01}}, "LAK": {"oxide_edges_nearest_the_defect_in_the_clean_stack_eV": {"valence": -3.0, "conduction": 1.48}, "those_edges_as_the_layer_of_defects_shifts_them_eV": {"valence": -3.0, "conduction": 1.48}, "peaks_that_it_adds_in_that_gap": [{"eV": -1.39, "state": "filled", "states_on_the_near_atoms": 1.9, "mostly_on": ["Al132", "Al199"]}], "bader_electrons_gained_by_the_electrode": 0.0, "bader_charges": {"Al132": 1.73, "Al199": 1.89, "Al204": 2.56}, "their_changes_from_the_clean_stack": {"Al132": -0.85, "Al199": -0.7, "Al204": -0.05}, "spin_on_the_near_atoms_muB": 0.0, "shift_of_the_oxide's_bands_eV_by_distance_from_that_interface": {"4 Å": -0.01, "7 Å": 0.0, "10 Å": 0.03, "13 Å": 0.04, "16 Å": 0.03}}, "r²SCAN": {"oxide_edges_nearest_the_defect_in_the_clean_stack_eV": {"valence": -2.94, "conduction": 1.43}, "those_edges_as_the_layer_of_defects_shifts_them_eV": {"valence": -2.94, "conduction": 1.44}, "peaks_that_it_adds_in_that_gap": [{"eV": -1.25, "state": "filled", "states_on_the_near_atoms": 1.9, "mostly_on": ["Al132", "Al199"]}], "bader_electrons_gained_by_the_electrode": 0.0, "bader_charges": {"Al132": 1.75, "Al199": 1.9, "Al204": 2.55}, "their_changes_from_the_clean_stack": {"Al132": -0.83, "Al199": -0.68, "Al204": -0.05}, "spin_on_the_near_atoms_muB": 0.0, "shift_of_the_oxide's_bands_eV_by_distance_from_that_interface": {"4 Å": -0.01, "7 Å": 0.0, "10 Å": 0.03, "13 Å": 0.04, "16 Å": 0.03}}}, "run_times": ["search of the defect's forms with the learned potential PET-MAD, 3 runs (258 to 260 atoms): 132 to 316 s each on 16 vCPUs (AMD EPYC, Intel Xeon).", "relaxation with r²SCAN, 21 runs (258 to 260 atoms): 69 to 912 s each on 16 vCPUs (AMD EPYC, Intel Xeon).", "single point with r²SCAN, 8 runs (258 to 260 atoms): 272 to 1,055 s each on 16 vCPUs (AMD EPYC).", "relaxations with a learned potential, and not DFT, 3 runs (258 to 260 atoms): 9 to 12 s each on one shared H100.", "single point with HSE06, 2 runs (258 to 259 atoms): 155 to 165 s each on one H200.", "relaxation with HSE06 (259 atoms): 38 s on one H100.", "single point with HSE06, 3 runs (259 to 260 atoms): 148 to 203 s each on one H100.", "relaxation with HSE06, 3 runs (258 atoms): 41 to 69 s each on one H200.", "single point with LAK, 4 runs (258 to 260 atoms): 894 to 1,626 s each on 16 vCPUs (AMD EPYC).", "survey of an interstitial's places with the learned potential PET-MAD, 2 runs (260 atoms): 127 to 194 s each on 16 vCPUs (AMD EPYC).", "single point with PBEsol, 3 runs (259 to 260 atoms): 379 to 652 s each on 16 vCPUs (AMD EPYC)."]}